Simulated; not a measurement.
{"formula": "Ag3TaS4", "space_group": "P-43m", "property": "relaxed structure and formation energy", "method": {"name": "r²SCAN+rVV10", "program": "dft", "known_error": "On compounds with a large volume per atom in our tests, it missed measured formation enthalpies by 0.06 eV per atom and volumes by 1.7% on average. Its competing phases and elements may have used one too. Put on one zero, their energies agreed within 0.13 meV per atom in nine of ten, but about one magnetic run in fifty ended in another state."}, "notes": ["A learned potential took the relaxation's first steps, and DFT finished it. No distortion of lower symmetry was looked for, except any that an order of spins or orbitals brings, so the crystal may be unstable against one.", "The values with spin–orbit coupling rest on a further run, with no atom moved. All the others leave it out.", "The hull is built from a list of measured and predicted phases of these elements, in the same method. Most of those were relaxed by a learned potential and then loosely by DFT, which in a few left the potential's cell as it was.", "In our tests the cohesive energies of 22 transition metals missed by 0.4 eV per atom on average, and a compound carries its elements' errors in proportion.", "The formation energy is relative to fcc Ag, bcc Ta and orthorhombic S₈.", "Our list of phases has no other structure of this formula, so none was compared.", "r²SCAN+rVV10 puts Cu's and Ag's filled d levels too high, so such a compound's gap is typically 0.6 to 1.1 eV too narrow, and can close."], "structure": {"cell": {"a": 6.015}, "sites": [["Ag", "3c", 0, 0.5, 0.5], ["Ta", "1b", 0.5, 0.5, 0.5], ["S", "4e", 0.2762, 0.2762, 0.2762]], "relaxed_in": "r²SCAN+rVV10", "before_relaxation": {"source": "a calculated one, made by putting other elements into a structure from the Materials Project or the Crystallography Open Database and relaxing it with the learned potential PET-OMat", "space_group": "P-43m", "cell": {"a": 6.112}, "sites": [["Ag", "3c", 0, 0.5, 0.5], ["Ta", "1b", 0.5, 0.5, 0.5], ["S", "4e", 0.279, 0.279, 0.279]]}}, "values": {"formation_energy_eV_per_atom": -0.515, "energy_above_hull_meV_per_atom": 34, "cohesive_energy_eV_per_atom": 4.28, "band_gap_eV": 2.01, "gap_is_direct": false, "least_direct_gap_eV": 2.56, "density_g_per_cm3": 4.83, "volume_Å3_per_atom": 27.21, "magnetic_order": "none", "formation_energy_with_spin_orbit_eV_per_atom": -0.512, "band_gap_with_spin_orbit_eV": 1.96, "least_direct_gap_with_spin_orbit_eV": 2.49, "dimensions_of_bonding": 3, "is_polar": false, "nearest_neighbours_Å": {"Ta–S": 2.33, "Ag–S": 2.53}, "neighbours": {"Ag": "4 S at 2.53 Å and 2 Ta at 3.01 Å [AgS₄ tetrahedron, angles 98 to 116°]", "Ta": "4 S at 2.33 Å and 6 Ag at 3.01 Å [TaS₄ tetrahedron]", "S": "1 Ta at 2.33 Å and 3 Ag at 2.53 Å"}, "lowest_mixture_of_other_formulas": [{"formula": "AgTaS3", "space_group": "Cmcm", "share_of_atoms": 0.625, "formation_energy_eV_per_atom": -0.815, "structure_is_from": "the Materials Project"}, {"formula": "Ag2S", "space_group": "P2_1/c", "share_of_atoms": 0.375, "formation_energy_eV_per_atom": -0.107, "structure_is_from": "the Materials Project"}], "energy_above_that_mixture_meV_per_atom": 34}, "notes_on_the_results": {"notes": ["Through its 4 S, Ag shares edges with 2 Ta, and corners with 8 Ag (Ag–S–Ag 115°). Through its 4 S, Ta shares edges with 6 Ag.", "The relaxed crystal is itself among the listed phases, one built by analogy with a form of Cu₃TaS₄.", "No moments survive from a start with parallel spins.", "The band gap is indirect, from R to Γ. The least direct gap lies at a point near k = (0.5, 0.5, 0.39). Here k is in the reciprocal axes of the conventional cell."]}, "run_times": {"relaxation_and_ground_state": ["r²SCAN+rVV10 single point, 3 runs (8 atoms): from 6 s (32 k-points) to 12 s (256 k-points) on 4 vCPUs (AMD EPYC), summing to 28 s.", "r²SCAN+rVV10 relaxation (8 atoms, 54 k-points, 5 steps): 13 s on 4 vCPUs (AMD EPYC).", "r²SCAN+rVV10 single point with band energies, 3 runs (8 atoms, 54 k-points): from 8 s (bands at 19 k-points) to 12 s (bands at 4 k-points) on 4 vCPUs, summing to 28 s.", "r²SCAN+rVV10+SOC single point with band energies (8 atoms, 32 k-points, bands at 9 k-points): 16 s on 4 vCPUs (AMD EPYC).", "Together these used 5.7 vCPU-minutes."]}}